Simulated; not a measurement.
{"formula": "RbAgCmTe3", "space_group": "Cmcm", "property": "electric field gradients and quadrupole couplings", "method": {"name": "r²SCAN+rVV10", "program": "dft", "known_error": "In our tests on 74 crystals, none a known magnet or with a U, 83 quadrupole couplings lay typically 10% from the measured ones, but small ones can be far off, and in four salts with nearly degenerate d orbitals Fe's Mössbauer splittings were mostly 1.6 to 3 times too large."}, "notes": ["The gradients are for atoms at rest. Vzz is the tensor's principal value of largest size. A coupling is the size of eQVzz/h, for the isotope's tabulated quadrupole moment Q (Stone, IAEA, INDC(NDS)-0833, 2021). A site's number counts its element's sites in the structure's order.", "Spin–orbit coupling is left out, which can move the gradients at and beside Cm and Te. In our tests it moved some heavy elements' by next to nothing, and Bi's in Bi₂Se₃ by over half.", "The gradients are those of the magnetic state, whose order, uneven filling of the orbitals or slight distortion can give a site a gradient or an asymmetry that the structure's symmetry forbids. Where it makes a site's atoms differ, the largest is given. An NQR line leaves out the hyperfine field of that order, which would split it.", "The remaining notes are on the crystal's structure and ground state.", "Nearly all the compounds of Cm from which the hull is built are copies of like elements' compounds, so a missing competing phase is likelier than usual."], "caution": "Some of these results are doubtful; see the notes after them.", "values": {"sites": {"Rb": {"Vzz_1e21_V_per_m2": 0.73, "asymmetry": 0.11, "Vzz_axis": "along a", "isotope": "87Rb", "quadrupole_coupling_size_MHz": 2.35, "highest_NQR_line_MHz": 1.18}, "Ag": {"Vzz_1e21_V_per_m2": -2.82, "asymmetry": 0.47}, "Cm": {"Vzz_1e21_V_per_m2": null}, "Te1": {"Vzz_1e21_V_per_m2": 14.7, "asymmetry": 0.61}, "Te2": {"Vzz_1e21_V_per_m2": 12.2, "asymmetry": 0.57}}}, "structure": {"cell": {"a": 4.406, "b": 15.754, "c": 11.682}, "sites": [["Rb", "4c", 0, 0.2509, 0.25], ["Ag", "4c", 0, 0.5439, 0.25], ["Cm", "4a", 0, 0, 0], ["Te", "4c", 0, 0.9343, 0.25], ["Te", "8f", 0, 0.3649, 0.5475]], "relaxed_in": "r²SCAN+rVV10", "starting_structure": "a guess, made by putting other elements into a known structure and scaling its cell"}, "ground_state": {"method": "r²SCAN+rVV10", "program": "dft", "energy_above_hull_meV_per_atom": 58, "magnetic_order": "antiferromagnetic", "kind_of_order_is_decided_in_this_method": false}, "notes_on_the_results": {"notes": ["In 10²¹ V/m², Vzz comes out as +6.52 (asymmetry 0.02) at Cm. That isn't given as a value, since the f shell may be partly filled, and this calculation can't be relied on for which of its orbitals are filled.", "At Ag, Te1 and Te2, a coarser mesh of k-points may change the gradient by up to a quarter, or by 0.04 × 10²¹ V/m² where it is small.", "The remaining notes are on the crystal's structure and ground state.", "The magnetic order is undecided, since the lowest states are too close to rank with confidence.", "r²SCAN+rVV10 can choose the wrong magnetic order in a metal."]}, "run_times": {"this_property": ["r²SCAN+rVV10 single point with electric field gradients, 2 runs (24 atoms, spin-polarised): 4.8 min (144 k-points) and 7.0 min (240 k-points) on 16 vCPUs (Intel Xeon)."]}}